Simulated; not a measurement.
{"series": "Responses to fields and strains: ZrO2 with 1 X on cation sites, 1 Ga on cation sites and 1 anion vacancy, in a cell of 32 formula units, stress-free", "what_changes": "the element X", "about": "These values are gathered from the members' own records, and the series may have further members that aren't given here. A pair of members is compared in the methods that have both. The methods disagree on it if two put it in opposite orders, each by more than any stated margin, and it's otherwise too close to tell if one is within that margin. Signs are counted likewise. A percentage is null where the mean size is within the margin. Agreement between methods doesn't show that they're right.", "quantities": [{"quantity": "the polar phase's mean static permittivity", "methods_and_checks": ["DFT, for one domain at 0 K, from structures that the learned potential PET-MAD proposed. Each functional has its own relaxations. Against measurements, the static permittivity of stress-free cells in r²SCAN+rVV10 had errors of −31 to +145% (8 values) in HfO2 and its alloys and −11 to +27% (6 values) in ZrO2 and its alloys."], "members": [{"member": "La", "r²SCAN+rVV10": 25.3, "r²SCAN": 26.1, "PBEsol": 26.6, "LDA": 24.9, "HSE06": 25.3}, {"member": "Al", "r²SCAN+rVV10": 28.6, "r²SCAN": 29.0, "PBEsol": 30.0, "LDA": 28.8, "HSE06": 27.4}, {"member": "Y", "r²SCAN+rVV10": 26.3, "r²SCAN": 26.8, "PBEsol": 27.4, "LDA": 26.2, "HSE06": 25.6}, {"member": "Gd", "r²SCAN+rVV10": 26.7, "r²SCAN": 27.3, "PBEsol": 27.8, "LDA": 26.9, "HSE06": 26.0}], "agreement": {"margin": 0.3, "all methods": {"on_each_member's_sign": {"agree": 4, "disagree": 0}, "on_each_pair's_order": {"agree": 5, "disagree": 0, "too_close_to_tell": 1}}, "r²SCAN against r²SCAN+rVV10": {"on_each_member's_sign": {"agree": 4, "disagree": 0}, "on_each_pair's_order": {"agree": 6, "disagree": 0}, "mean_difference": 0.575, "mean_absolute_difference_as_percent_of_the_mean_size": 2.2, "mean_absolute_difference_in_changes_between_members_as_percent_of_their_mean_size": 12.6}, "PBEsol against r²SCAN+rVV10": {"on_each_member's_sign": {"agree": 4, "disagree": 0}, "on_each_pair's_order": {"agree": 6, "disagree": 0}, "mean_difference": 1.22, "mean_absolute_difference_as_percent_of_the_mean_size": 4.6, "mean_absolute_difference_in_changes_between_members_as_percent_of_their_mean_size": 10.7}, "LDA against r²SCAN+rVV10": {"on_each_member's_sign": {"agree": 4, "disagree": 0}, "on_each_pair's_order": {"agree": 6, "disagree": 0}, "mean_difference": -0.025, "mean_absolute_difference_as_percent_of_the_mean_size": 0.8, "mean_absolute_difference_in_changes_between_members_as_percent_of_their_mean_size": 20.4}, "HSE06 against r²SCAN+rVV10": {"on_each_member's_sign": {"agree": 4, "disagree": 0}, "on_each_pair's_order": {"agree": 5, "disagree": 0, "too_close_to_tell": 1}, "mean_difference": -0.65, "mean_absolute_difference_as_percent_of_the_mean_size": 2.4, "mean_absolute_difference_in_changes_between_members_as_percent_of_their_mean_size": 35.0}}}, {"quantity": "the polar phase's e33, in C/m²", "methods_and_checks": ["DFT, for one domain at 0 K, from structures that the learned potential PET-MAD proposed. Each functional has its own relaxations. Signs are for an axis along the polarisation, as counted from the fluorite structure. This quantity wasn't checked against measurements in HfO2 or ZrO2."], "members": [{"member": "La", "r²SCAN+rVV10": -1.82, "r²SCAN": -1.55, "PBEsol": -1.67, "LDA": -2.03, "HSE06": -1.44}, {"member": "Al", "r²SCAN+rVV10": -1.51, "r²SCAN": -1.18, "PBEsol": -1.58, "LDA": -1.79, "HSE06": -1.07}, {"member": "Y", "r²SCAN+rVV10": -1.35, "r²SCAN": -1.18, "PBEsol": -1.26, "LDA": -1.38, "HSE06": -1.06}, {"member": "Gd", "r²SCAN+rVV10": -1.35, "r²SCAN": -1.17, "PBEsol": -1.25, "LDA": -1.37, "HSE06": -1.04}], "agreement": {"margin": 0.015, "all methods": {"on_each_member's_sign": {"agree": 4, "disagree": 0}, "on_each_pair's_order": {"agree": 3, "disagree": 0, "too_close_to_tell": 3}}, "r²SCAN against r²SCAN+rVV10": {"on_each_member's_sign": {"agree": 4, "disagree": 0}, "on_each_pair's_order": {"agree": 3, "disagree": 0, "too_close_to_tell": 3}, "mean_difference": 0.238, "mean_absolute_difference_as_percent_of_the_mean_size": 15.8, "mean_absolute_difference_in_changes_between_members_as_percent_of_their_mean_size": 36.3}, "PBEsol against r²SCAN+rVV10": {"on_each_member's_sign": {"agree": 4, "disagree": 0}, "on_each_pair's_order": {"agree": 5, "disagree": 0, "too_close_to_tell": 1}, "mean_difference": 0.0675, "mean_absolute_difference_as_percent_of_the_mean_size": 6.8, "mean_absolute_difference_in_changes_between_members_as_percent_of_their_mean_size": 42.7}, "LDA against r²SCAN+rVV10": {"on_each_member's_sign": {"agree": 4, "disagree": 0}, "on_each_pair's_order": {"agree": 5, "disagree": 0, "too_close_to_tell": 1}, "mean_difference": -0.135, "mean_absolute_difference_as_percent_of_the_mean_size": 9.0, "mean_absolute_difference_in_changes_between_members_as_percent_of_their_mean_size": 61.1}, "HSE06 against r²SCAN+rVV10": {"on_each_member's_sign": {"agree": 4, "disagree": 0}, "on_each_pair's_order": {"agree": 4, "disagree": 0, "too_close_to_tell": 2}, "mean_difference": 0.355, "mean_absolute_difference_as_percent_of_the_mean_size": 23.5, "mean_absolute_difference_in_changes_between_members_as_percent_of_their_mean_size": 33.1}}}, {"quantity": "the polar phase's d33 with its plane clamped, in pm/V", "methods_and_checks": ["DFT, for one domain at 0 K, from structures that the learned potential PET-MAD proposed. Each functional has its own relaxations. Signs are for an axis along the polarisation, as counted from the fluorite structure. This quantity wasn't checked against measurements in HfO2 or ZrO2."], "members": [{"member": "La", "r²SCAN+rVV10": -5.46, "r²SCAN": -4.5, "PBEsol": -5.12, "LDA": -6.21, "HSE06": -3.96}, {"member": "Al", "r²SCAN+rVV10": -4.47, "r²SCAN": -3.27, "PBEsol": -5.41, "LDA": -5.89, "HSE06": -2.85}, {"member": "Y", "r²SCAN+rVV10": -3.53, "r²SCAN": -3.08, "PBEsol": -3.41, "LDA": -3.57, "HSE06": -2.69}, {"member": "Gd", "r²SCAN+rVV10": -3.53, "r²SCAN": -3.05, "PBEsol": -3.39, "LDA": -3.52, "HSE06": -2.63}], "agreement": {"margin": 0.05, "all methods": {"on_each_member's_sign": {"agree": 4, "disagree": 0}, "on_each_pair's_order": {"agree": 4, "disagree": 1, "too_close_to_tell": 1}}, "r²SCAN against r²SCAN+rVV10": {"on_each_member's_sign": {"agree": 4, "disagree": 0}, "on_each_pair's_order": {"agree": 5, "disagree": 0, "too_close_to_tell": 1}, "mean_difference": 0.772, "mean_absolute_difference_as_percent_of_the_mean_size": 18.2, "mean_absolute_difference_in_changes_between_members_as_percent_of_their_mean_size": 40.6}, "PBEsol against r²SCAN+rVV10": {"on_each_member's_sign": {"agree": 4, "disagree": 0}, "on_each_pair's_order": {"agree": 4, "disagree": 1, "too_close_to_tell": 1}, "mean_difference": -0.085, "mean_absolute_difference_as_percent_of_the_mean_size": 9.1, "mean_absolute_difference_in_changes_between_members_as_percent_of_their_mean_size": 57.4}, "LDA against r²SCAN+rVV10": {"on_each_member's_sign": {"agree": 4, "disagree": 0}, "on_each_pair's_order": {"agree": 5, "disagree": 0, "too_close_to_tell": 1}, "mean_difference": -0.55, "mean_absolute_difference_as_percent_of_the_mean_size": 13.1, "mean_absolute_difference_in_changes_between_members_as_percent_of_their_mean_size": 74.3}, "HSE06 against r²SCAN+rVV10": {"on_each_member's_sign": {"agree": 4, "disagree": 0}, "on_each_pair's_order": {"agree": 5, "disagree": 0, "too_close_to_tell": 1}, "mean_difference": 1.21, "mean_absolute_difference_as_percent_of_the_mean_size": 28.6, "mean_absolute_difference_in_changes_between_members_as_percent_of_their_mean_size": 43.7}}}, {"quantity": "the tetragonal phase's mean static permittivity", "methods_and_checks": ["DFT, for one domain at 0 K, from structures that the learned potential PET-MAD proposed. Each functional has its own relaxations. Against measurements, the static permittivity of stress-free cells in r²SCAN+rVV10 had errors of −31 to +145% (8 values) in HfO2 and its alloys and −11 to +27% (6 values) in ZrO2 and its alloys."], "members": [{"member": "La", "note": "In HSE06 the tetragonal cell has distorted with the cell's own period, and only 76% of the Hf and Zr that could have eight bonds keep them. That can halve its permittivity.", "r²SCAN+rVV10": 43.5, "r²SCAN": 48.2, "PBEsol": 46.1, "LDA": 34.0, "HSE06": 41.5}, {"member": "Al", "r²SCAN+rVV10": 41.6, "r²SCAN": 47.3, "PBEsol": 44.4, "LDA": 36.4, "HSE06": 45.5}, {"member": "Y", "r²SCAN+rVV10": 40.4, "r²SCAN": 45.9, "PBEsol": 43.1, "LDA": 35.9, "HSE06": 43.9}, {"member": "Gd", "r²SCAN+rVV10": 41.1, "r²SCAN": 47.2, "PBEsol": 43.8, "LDA": 36.3, "HSE06": 45.6}], "agreement": {"margin": 0.4, "all methods": {"on_each_member's_sign": {"agree": 4, "disagree": 0}, "on_each_pair's_order": {"agree": 1, "disagree": 3, "too_close_to_tell": 2}}, "r²SCAN against r²SCAN+rVV10": {"on_each_member's_sign": {"agree": 4, "disagree": 0}, "on_each_pair's_order": {"agree": 5, "disagree": 0, "too_close_to_tell": 1}, "mean_difference": 5.5, "mean_absolute_difference_as_percent_of_the_mean_size": 13.2, "mean_absolute_difference_in_changes_between_members_as_percent_of_their_mean_size": 44.9}, "PBEsol against r²SCAN+rVV10": {"on_each_member's_sign": {"agree": 4, "disagree": 0}, "on_each_pair's_order": {"agree": 6, "disagree": 0}, "mean_difference": 2.7, "mean_absolute_difference_as_percent_of_the_mean_size": 6.5, "mean_absolute_difference_in_changes_between_members_as_percent_of_their_mean_size": 6.1}, "LDA against r²SCAN+rVV10": {"on_each_member's_sign": {"agree": 4, "disagree": 0}, "on_each_pair's_order": {"agree": 1, "disagree": 3, "too_close_to_tell": 2}, "mean_difference": -6.0, "mean_absolute_difference_as_percent_of_the_mean_size": 14.4, "mean_absolute_difference_in_changes_between_members_as_percent_of_their_mean_size": 157.1}, "HSE06 against r²SCAN+rVV10": {"on_each_member's_sign": {"agree": 4, "disagree": 0}, "on_each_pair's_order": {"agree": 2, "disagree": 3, "too_close_to_tell": 1}, "mean_difference": 2.47, "mean_absolute_difference_as_percent_of_the_mean_size": 8.3, "mean_absolute_difference_in_changes_between_members_as_percent_of_their_mean_size": 203.1}}}, {"quantity": "the monoclinic phase's mean static permittivity", "methods_and_checks": ["DFT, for one domain at 0 K, from structures that the learned potential PET-MAD proposed. Each functional has its own relaxations. Against measurements, the static permittivity of stress-free cells in r²SCAN+rVV10 had errors of −31 to +145% (8 values) in HfO2 and its alloys and −11 to +27% (6 values) in ZrO2 and its alloys."], "members": [{"member": "La", "r²SCAN+rVV10": 20.3, "r²SCAN": 20.8, "PBEsol": 21.2, "LDA": 20.0, "HSE06": 20.0}, {"member": "Al", "r²SCAN+rVV10": 19.3, "r²SCAN": 19.6, "PBEsol": 20.1, "LDA": 19.2, "HSE06": 18.8}, {"member": "Y", "r²SCAN+rVV10": 19.7, "r²SCAN": 19.9, "PBEsol": 20.5, "LDA": 19.4, "HSE06": 19.2}, {"member": "Gd", "r²SCAN+rVV10": 19.8, "r²SCAN": 20.1, "PBEsol": 20.6, "LDA": 19.5, "HSE06": 19.3}], "agreement": {"margin": 0.2, "all methods": {"on_each_member's_sign": {"agree": 4, "disagree": 0}, "on_each_pair's_order": {"agree": 4, "disagree": 0, "too_close_to_tell": 2}}, "r²SCAN against r²SCAN+rVV10": {"on_each_member's_sign": {"agree": 4, "disagree": 0}, "on_each_pair's_order": {"agree": 5, "disagree": 0, "too_close_to_tell": 1}, "mean_difference": 0.325, "mean_absolute_difference_as_percent_of_the_mean_size": 1.6, "mean_absolute_difference_in_changes_between_members_as_percent_of_their_mean_size": 29.0}, "PBEsol against r²SCAN+rVV10": {"on_each_member's_sign": {"agree": 4, "disagree": 0}, "on_each_pair's_order": {"agree": 5, "disagree": 0, "too_close_to_tell": 1}, "mean_difference": 0.825, "mean_absolute_difference_as_percent_of_the_mean_size": 4.2, "mean_absolute_difference_in_changes_between_members_as_percent_of_their_mean_size": 9.7}, "LDA against r²SCAN+rVV10": {"on_each_member's_sign": {"agree": 4, "disagree": 0}, "on_each_pair's_order": {"agree": 4, "disagree": 0, "too_close_to_tell": 2}, "mean_difference": -0.25, "mean_absolute_difference_as_percent_of_the_mean_size": 1.3, "mean_absolute_difference_in_changes_between_members_as_percent_of_their_mean_size": 19.4}, "HSE06 against r²SCAN+rVV10": {"on_each_member's_sign": {"agree": 4, "disagree": 0}, "on_each_pair's_order": {"agree": 5, "disagree": 0, "too_close_to_tell": 1}, "mean_difference": -0.45, "mean_absolute_difference_as_percent_of_the_mean_size": 2.3, "mean_absolute_difference_in_changes_between_members_as_percent_of_their_mean_size": 19.4}}}]}